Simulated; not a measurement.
{"formula": "Hf3ZrO8", "space_group": "P1", "property": "point defect", "of": {"defect": "Nb on Hf's site", "site": ["Hf", "1a", 0, 0.5007, 0.4353]}, "method": {"name": "r²SCAN supercell at one k-point, searched from several starting structures in PBEsol, relaxed in VASP, given its energies by single points in our DFT code, corrected for its size, and set against HSE06's band edges", "program": "VASP 6.6.1 for the supercells' structures, with our DFT code for their energies, our DFT code for the band edges and the permittivity, and pydefect 0.10.1 for the correction", "known_error": "Twenty donors' levels were 0.15 eV from measured ones on average, but the seven deeper than 0.1 eV were 0.4 off and the worst 1.4; formation energies were 0.5 eV off for Schottky and Frenkel pairs, nearly all in halides, and a like calculation of neutral oxygen vacancies was 0.8 eV off. All those tests but the oxygen vacancies' had VASP's energies for the supercells, and not our DFT code's. The cells weren't relaxed again in our DFT code, which would usually change the energies only slightly. A capture's relaxation and emission peak are more sensitive to that."}, "notes": ["Where Nb has a partly filled d or f shell, its levels are less sure, since r²SCAN misplaces such a shell.", "Each charge's spin was chosen in PBEsol, at a k-point that splits degenerate levels, so a higher one may be the true one. Only the nearest neighbours are listed, so longer bonds may be left out. HSE06 often makes so wide a gap too narrow, by a few tenths of an eV or, in the widest, by over 2 eV, so levels may lie further from one edge or both than is given, and one just inside the true gap may be missed. The edges' error also passes into the formation energies of charged states, and of those with a shallow or localised carrier.", "The remaining notes are on the crystal's structure and ground state.", "The gap in r²SCAN is typically 20 to 30% too narrow, by our tests."], "values": {"host_band_gap_eV": 5.78, "stable_charges": [1, 0, -1], "transition_levels": [{"charges": "+1/0", "above_valence_band_eV": 3.96, "below_conduction_band_eV": 1.82}, {"charges": "0/-1", "above_valence_band_eV": 4.37, "below_conduction_band_eV": 1.41}], "formation_energy_with_fermi_level_at_valence_band_top_eV": {"+1": -3.44, "0": 0.52, "-1": 4.89}, "formation_energy_with_fermi_level_in_mid_gap_eV": -0.55, "growth_for_these_energies": {"favours_the_defect": "most", "chemical_potentials_from_elements_at_0_K_eV": {"Nb": -1.34, "Hf": -4.36}, "in_equilibrium_with": ["the phases into which the crystal would decompose, in its place", "solid ZrO₂ from the Materials Project", "solid NbO₂ from the Materials Project"]}, "unpaired_electrons": {"+1": 0, "0": 1, "-1": 2}, "capture_of_a_carrier": {"charge_before": 0, "captures": "hole", "zero_phonon_line_eV": 3.96, "relaxation_energy_eV": 0.89, "mean_phonon_energy_meV": 74, "huang_rhys_factor": 11.9, "classical_barrier_to_nonradiative_capture_eV": 2.65, "emission_peak_if_radiative_eV": 3.07, "emission_width_at_300_K_eV": 0.64}}, "structure": {"cell": {"a": 5.041, "b": 5.069, "c": 5.256, "alpha": 90.09, "beta": 90.01, "gamma": 90.15}, "sites": [["Hf", "1a", 0, 0, 0], ["Hf", "1a", 0, 0.5007, 0.4353], ["Hf", "1a", 0.5346, 0.5004, 0.9356], ["Zr", "1a", 0.5329, 0.0008, 0.4989], ["O", "1a", 0.1954, 0.1417, 0.3358], ["O", "1a", 0.2008, 0.6429, 0.1035], ["O", "1a", 0.3369, 0.1406, 0.8374], ["O", "1a", 0.3373, 0.6371, 0.6027], ["O", "1a", 0.7301, 0.2514, 0.1981], ["O", "1a", 0.7312, 0.7498, 0.2353], ["O", "1a", 0.8069, 0.2504, 0.7001], ["O", "1a", 0.8076, 0.7491, 0.7367]], "relaxed_in": "r²SCAN", "starting_structure": "an ordered model of a disordered alloy, made by putting other elements into a structure from the Materials Project or the Crystallography Open Database and relaxing it with the learned potential PET-OMat"}, "ground_state": {"method": "r²SCAN", "program": "our DFT code", "energy_above_hull_meV_per_atom": 20, "magnetic_order": "none"}, "notes_on_the_results": {"notes": ["Charges from +1 to −1 were calculated, in a supercell of 96 atoms whose images lie 10.5 Å apart. There, at one mean-value k-point, away from Γ, VASP relaxed eleven defect structures with PBEsol, and then, with r²SCAN, the best at each charge that the defect held. A relaxation stops, often at its first step in the second functional, once it is predicted to gain under 4 meV more in the first or 8 meV in the second, and that gain is counted. One that runs out of steps may have up to 50 meV left. The size correction (after Kumagai and Oba) uses a static permittivity of 20 to 25 by axis. Of three sites it is on the one that is lowest at a charge of +1, by 0.00 and 0.01 eV in PBEsol. Its other charges were started only there, and on another site its levels may differ.", "Aligned by the mean electrostatic potential, HSE06's valence-band top lies 0.72 eV below r²SCAN's, and its conduction-band bottom 0.43 eV above r²SCAN's, whose gap is 4.63 eV with the supercell's settings. These values leave out spin–orbit coupling, which narrows the ground state's gap by 0.03 eV. Unless it is said below, a deep level stays put while those edges move, so its depth changes by that edge's shift.", "The formation energies and levels are from single points in our DFT code with r²SCAN, at the same k-point, on the structures that VASP relaxed: the perfect cell's and the defect's at charges of +1, 0 and −1. The elements' energies are our DFT code's too, as the chemical potentials are. The structures, the spins, the orbitals that decide which states count and the relaxation that follows a capture are VASP's. So are r²SCAN's own gap and band edges above, and the energy by which the perfect crystal traps a carrier, which therefore compares only roughly with the energies here.", "At a charge of +1, it has 7 O at 1.93 to 2.23 Å, where Hf had 7 O at 2.03 to 2.24 Å. At a charge of 0, with one unpaired electron and 90% of the atoms' spin on one Nb, it has 7 O at 2.05 to 2.27 Å, where Hf had 7 O at 2.03 to 2.24 Å. At a charge of −1, with two unpaired electrons and 88% of the atoms' spin on one Nb, it has 7 O at 2.13 to 2.32 Å, where Hf had 7 O at 2.03 to 2.24 Å.", "These energies put the crystal 20 meV per atom above its competing phases of other formulas, which is within the functional's error, so it is taken as level with them, which narrows the chemical potentials' range or fixes them.", "At a charge of 0 the defect can capture a hole from the valence-band top, which frees 3.96 eV. The atoms then move, by 1.5 amu^½ Å in mass-weighted distance, and give 0.89 eV to phonons, so the emission peaks at 3.07 eV. Of that relaxation, 0.32 eV is the correction for the cell's size, mostly for the ions' polarisation beyond it. The motion and its forces are only those within the cell. By the forces that set off that motion, the phonons' mean energy is 74 meV, and so the Huang–Rhys factor is 12. That makes the band 0.61 eV wide at half its height in the cold, and 0.64 eV at 300 K. The two states' parabolas cross 2.6 eV up, which is the classical barrier to capture without light. Any error in HSE06's gap passes into these energies. Stiff modes rule the phonons' mean energy, so the Huang–Rhys factor is a lower bound. The hole is taken from its band's edge, though by this method it first traps itself in this crystal, by 0.54 eV, which would lower the zero-phonon line by as much. In our tests in GaN, this method's emission peaks were 0.15 to 0.9 eV too low.", "O₂ is taken as no richer than at 1000 K and 1 bar, and all else is at 0 K. With the Fermi level less than 3.44 eV above the valence-band top, or less than 0.89 eV below the conduction-band bottom, its energy is below zero, so it would form until it had pushed the Fermi level back."]}, "run_times": {"this_property": ["Our DFT code, r²SCAN single point, 5 runs: from 11 s (12 atoms, 90 k-points) to 84 s (96 atoms, 1 k-point, spin-polarised, charged cell) on 4 vCPUs, summing to 4.5 min.", "Our DFT code, HSE06 single point with band energies (12 atoms, 36 k-points, bands at 2 k-points): 37 s on 16 vCPUs (AMD EPYC).", "Our DFT code, r²SCAN single point with band energies (12 atoms, 128 k-points, bands at 4 k-points): 13 s on 4 vCPUs (AMD EPYC).", "Our DFT code, r²SCAN DFPT Γ-point phonons, permittivity and Born charges with their ground state (12 atoms, 90 k-points, 90-point k-mesh for the density and further k-points of its own for the field's response): 76 s on 16 vCPUs (Intel Xeon).", "pydefect, finite-size charge corrections, 13 runs: 2 to 3 s each on 4 vCPUs (AMD EPYC), summing to 35 s.", "Its runs, timed or not, include those on the perfect crystal, and any on an element, but not those behind its hull of competing phases."]}}